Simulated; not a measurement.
{"material": "amorphous C₄₅Si₂₆H₂₂N₇ at 2.226 g/cm³", "nominal_atomic_percent": {"C": 45.0, "H": 22.0, "N": 7.0, "Si": 26.0}, "how_its_cells_were_made": "Learned potentials (NEPs) cooled 6 melts of about 117 atoms (starting temperature 3700 to 4000 K) at 8.1 to 35 K/ps, at the stated density. Of several coolings of each, the amorphous one of lowest energy was annealed by the learned potential PET-MAD. The amorphous ones were 6 from NEP89. VASP, in r²SCAN+rVV10 without spin, then relaxed each glass's atoms at 0 K. Springs hindered gas molecules from forming while it was hot. The density is an input. So fast a quench leaves far more dangling bonds than a real film has, and the composition may really crystallise or unmix.", "cells": 6, "density": {"method": "It's an input.", "g_per_cm3": 2.23}, "pressure": {"method": "The static pressure at that density, in r²SCAN+rVV10 by our DFT code.", "known_error": "It was within 1.5 GPa of VASP's in 19 films. It depends on the quench, and isn't a prediction of a deposited film's stress.", "gpa": -0.9}, "thermal_conductivity": {"method": "Calculated by the harmonic theory of Allen and Feldman, in r²SCAN+rVV10 without spin, by our plane-wave PAW DFT code. That relaxed each cell's atoms again at its volume, to 0.003 eV/Å, and found its force constants by perturbation theory, at 500 eV and the k-point (¼, ¼, ¼). They were interpolated to 4×4×4 wavevectors, with the long-ranged forces of the Born charges. Those forces are left out in cells 1, 3, 4 and 6, where the filled and empty levels at that k-point, which may be a defect's, lie within 0.5 eV, and the levels there are smeared by 0.05 eV. A mode's diffusivity sums its couplings to the others by the heat flux, and we gave that sum's delta function a Gaussian's standard deviation of 1.9 to 2 meV, which is four spacings of the lower half of the modes. The modes have Bose–Einstein statistics, and the structure is frozen at every temperature. Anharmonicity, the long free paths of sound waves, any electrons' heat and a film's interfaces are left out.", "known_error": "It failed its check, and can read far too low. For 17 films of silicon nitride, silicon and carbon at room temperature, it gave a median 0.7 of the measured value, and 0.4 to 1.0 for eight in ten. It told them apart no better than one constant does. Hydrogenated silicon came out at a third of the measured value, and a bulk diamond-like carbon at under a tenth. Three carbon films read 0.8 to 1.5 at room temperature, and 0.4 to 0.9 at 100 K.", "numerical_tests": "In tests on ten networks' cells, more k-points moved the value at 300 K by 1% or less, and the Born charges' forces by up to 3%. Twice the atoms raised silicon's by 11%. VASP's force constants, with our own sum, agreed within about 1% in one cell.", "cautions": ["Some of these results are doubtful; see the notes after them."], "at_300_k_w_per_m_k": 0.932, "its_standard_error_over_the_cells": 0.02, "by_cell_at_300_k_w_per_m_k": {"1": 0.94, "2": 0.855, "3": 0.939, "4": 0.935, "5": 1.0, "6": 0.918}, "thermal_diffusivity_at_300_k_mm2_per_s": 0.505, "by_temperature_w_per_m_k": {"100 K": 0.383, "150 K": 0.593, "200 K": 0.746, "250 K": 0.854, "300 K": 0.932, "400 K": 1.03, "500 K": 1.09, "600 K": 1.12}, "notes_on_the_results": {"cautions": ["In every cell, halving or doubling the Gaussian changes the value at 100 K by 10 to 16%."]}}, "minimum_thermal_conductivity": {"method": "Cahill and Pohl's formula, for comparison, with the speeds of sound from Voigt's averages of VASP's r²SCAN+rVV10 elastic constants. For those a learned potential proposed how the ions follow a strain.", "known_error": "For 17 films, the value at 300 K was a median 0.75 of the measured one, and 0.55 to 1.5 for eight in ten. It told them apart no better than one constant does.", "longitudinal_and_transverse_speeds_km_per_s": [8.97, 5.24], "at_300_k_w_per_m_k": 1.6, "at_high_temperature_w_per_m_k": 2.3}, "thermodynamics": {"method": "Our harmonic sums over the same r²SCAN+rVV10 modes of our DFT code, at constant volume.", "known_error": "They weren't checked against measurements. They leave out anharmonicity, expansion, the glass transition and the configurational entropy.", "heat_capacity_j_per_g_k": {"100 K": 0.196, "150 K": 0.369, "200 K": 0.538, "250 K": 0.692, "300 K": 0.829, "400 K": 1.05, "500 K": 1.2, "600 K": 1.31}, "vibrational_entropy_at_300_k_j_per_k_and_mole_of_atoms": 8.5, "zero_point_energy_mev_per_atom": 157.0}, "vibrations": {"method": "Our sums over the same harmonic r²SCAN+rVV10 modes and Allen–Feldman diffusivities of our DFT code, with the cells pooled. A participation ratio is 1 where all atoms share a mode's energy equally.", "known_error": "They weren't checked against measurements. In four cells of various glasses, VASP's wavenumbers agreed within about 5 cm⁻¹ (root mean square). So small a cell describes the lowest band poorly, and overstates a localised mode's participation ratio.", "columns": ["per cent of the modes", "their mean diffusivity in mm²/s", "per cent of the conductivity at 300 K", "their mean participation ratio at Γ", "per cent of the infrared intensity at Γ, by the Born charges of cells 2 and 5"], "by_wavenumber_per_cm": {"0 to 200": [7.0, 1.105, 31.8, 0.34, 0.8], "200 to 400": [19.3, 0.642, 44.8, 0.37, 4.0], "400 to 600": [16.6, 0.371, 17.1, 0.35, 10.7], "600 to 800": [16.7, 0.151, 4.7, 0.24, 33.4], "800 to 1000": [14.8, 0.08, 1.4, 0.13, 31.9], "1000 to 1200": [8.5, 0.033, 0.2, 0.07, 7.4], "1200 to 1400": [5.8, 0.016, 0.0, 0.05, 4.4], "1400 to 1600": [3.5, 0.007, 0.0, 0.04, 3.8], "1600 to 1800": [0.4, 0.002, 0.0, 0.03, 1.2], "1800 to 2000": [0.1, 0.0, 0.0, 0.01, 0.0], "2000 to 2200": [0.5, 0.001, 0.0, 0.01, 0.4], "2200 to 2400": [0.4, 0.001, 0.0, 0.01, 0.9], "2800 to 3000": [2.3, 0.001, 0.0, 0.01, 0.6], "3000 to 3200": [4.0, 0.001, 0.0, 0.01, 0.5], "3200 to 3400": [0.1, 0.0, 0.0, 0.01, 0.0], "3400 to 3600": [0.1, 0.0, 0.0, 0.01, 0.0]}}, "run_times": ["r²SCAN+rVV10 relaxation, perturbation theory and Allen–Feldman sums in our DFT code, 4 runs (116 to 118 atoms): 529 to 589 s each on 16 vCPUs (AMD EPYC).", "r²SCAN+rVV10 relaxation, perturbation theory with a field and Allen–Feldman sums in our DFT code, 2 runs (117 to 118 atoms): 734 to 764 s each on 16 vCPUs (AMD EPYC)."]}